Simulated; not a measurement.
{"material": "amorphous SiO₂/largely crystalline HfO₂ with an oxide layer of Th", "family": "dipole layers between amorphous silica and largely crystalline hafnia", "design": {"dopant": "Th", "codopant": null, "share": 50}, "added_cations_1e14_per_cm2": {"Th": 7.26}, "method": "Learned potentials made this structure. NEP89 quenched the two films, and PET-MAD relaxed them, and then, with every mass set to 25 u, melted the middle of the stack at 5000 K, held it at 3200 K for 4.5 ps, cooled it to 1400 K in 9 ps and then to 100 K, and relaxed it. r²SCAN at 500 eV (PAW, Γ point, dipole correction) then relaxed it for up to 12 steps, towards 0.12 eV/Å. Atoms tagged 0 stayed where the potentials put them, and those tagged 2 moved as one body. The undoped stacks' and crystalline oxides' values were calculated beforehand in the DFT code, with the same PAW files. A threshold shift is the vacuum step of a blank, which is the same stack with a layer of HfO₂, less this stack's.", "check_against_measurements": "This method missed its check: for six elements, differences between mean shifts were 0.32 V off, where 0.25 was allowed and predicting no change gives 0.44. That supports a large change's direction, and not its size. The other quantities are unchecked. No measured shift was compared for Th.", "limits": "There is no silicon channel, gate metal or fixed charge, and the layer was put at the interface by hand. The potentials have no explicit long-range electrostatics. PET-MAD's energies favour large dipoles more than r²SCAN's do, so it probably exaggerates differences between layers. The slab's free faces can set its gap. The melt's height is fixed by an assumed volume for each oxide, which the added thickness mostly repeats.", "note": "This is one small glass. Its step scatters from glass to glass by 0.6 to 1.2 V, depending on the layer, so only the mean of many is a prediction. A state's shares are as the DFT code divides it among the atoms, and another division would give other shares.", "zero_of_the_shifts": "The blank only adds HfO₂ to HfO₂, which should shift nothing, yet its vacuum step lies 0.26 ± 0.05 V from that of the stack with no layer, for an unknown cause. So the zero of these shifts is unsure by about that much, and those from the blank were mostly more negative than the measured ones.", "threshold_shift_of_all_cells_V": {"mean": -0.469, "standard_error": 0.066, "cells": 127, "mean_from_the_stack_with_no_layer": -0.197}, "r2SCAN": {"vacuum_step_hafnia_less_silica_eV": -1.101, "slab_gap_eV": 3.911, "highest_filled_state_shares": {"O": 0.94, "Si": 0.0, "Hf": 0.05, "Th": 0.01}, "lowest_empty_state_shares": {"O": 0.4, "Si": 0.0, "Hf": 0.56, "Th": 0.04}, "threshold_shift_V": -0.47, "largest_force_left_eV_per_angstrom": 0.074, "dopants": {"Th": {"effective_coordination_number": 5.95, "oxygen_bond_angstrom": 2.355, "share_of_its_oxygens_on_Si": 0.48, "share_of_its_oxygens_on_Hf": 0.68}}, "Si_O_Si_bridges": 37, "oxygens_on_one_Si": 21, "O_O_bonds": 0}, "structure_from_the_learned_potentials": {"cell_angstrom": [10.5, 10.5, 30.0], "elements": "O Si Si O O Si Si O O Si O O O O O O Si Si O O O O O Si O O O O O Si O O Si Si Si O O O O O Si O Si O O Si O Si O O O O O O Si Si Si O Si O Si O O O O O Si Si Si O O O O O O O Hf O O Hf Hf O Hf O Hf O O Hf O O O Hf O O Hf O Hf O O Hf O O O O Hf O O O Hf Hf O O O Hf O Hf O Hf O O O Hf O Hf O Hf O O O Hf O O Hf O O Hf O Hf O O O Hf O O Th O O O O O O Th O O O O O Th Th O Th O O O Th Th Th O", "tags": "011101101001001000001100111100000101100011010011010001100011010011011000122121121211212112122221111211222212211222212111211221121211122122112122111111111111111111111111", "positions_angstrom": [[3.617, 1.126, 7.453], [0.944, 3.573, 13.107], [7.046, 0.726, 11.554], [7.741, 10.032, 12.418], [2.63, 7.328, 5.627], [4.928, 5.767, 12.352], [1.44, 1.446, 10.915], [6.095, 4.151, 5.864], [3.344, 5.898, 12.403], [1.507, 3.139, 6.249], [9.418, 0.23, 6.08], [1.26, 7.938, 9.772], [2.141, 4.634, 6.01], [0.182, 6.115, 6.072], [6.291, 2.934, 10.178], [10.441, 2.784, 5.917], [6.279, 2.517, 6.054], [1.749, 6.162, 6.403], [7.219, 9.412, 6.932], [8.988, 1.961, 8.003], [1.693, 9.727, 16.384], [7.948, 0.858, 10.218], [2.459, 2.173, 5.353], [8.832, 9.543, 7.033], [5.613, 6.171, 13.758], [3.895, 8.754, 10.6], [7.764, 10.221, 14.958], [5.502, 7.252, 16.397], [9.32, 8.074, 6.637], [2.61, 7.685, 8.722], [4.846, 8.746, 6.394], [6.202, 2.205, 7.653], [6.778, 5.261, 6.854], [0.32, 10.25, 17.06], [9.443, 6.507, 7.008], [0.061, 1.232, 10.075], [5.481, 0.482, 11.458], [1.699, 2.822, 7.844], [9.465, 6.393, 8.64], [7.808, 2.2, 5.602], [4.816, 1.002, 15.88], [5.592, 6.735, 11.164], [3.26, 8.761, 6.17], [9.599, 7.256, 11.146], [5.09, 1.649, 5.337], [9.194, 1.832, 6.379], [2.713, 1.605, 9.897], [7.186, 9.247, 13.741], [9.324, 9.931, 8.532], [0.558, 5.12, 12.646], [3.969, 6.852, 9.036], [2.619, 8.9, 7.648], [6.53, 4.688, 8.354], [10.176, 2.817, 13.772], [6.752, 3.553, 11.605], [3.077, 2.262, 8.48], [6.088, 8.315, 7.3], [6.265, 6.781, 6.809], [10.323, 7.224, 9.78], [7.958, 4.595, 11.622], [3.602, 1.123, 5.822], [1.395, 2.82, 11.764], [8.343, 5.433, 6.51], [1.749, 6.509, 8.01], [3.914, 2.616, 20.471], [3.471, 4.843, 18.454], [5.746, 3.326, 8.731], [9.221, 0.914, 9.244], [4.956, 7.697, 10.023], [5.972, 8.356, 8.932], [3.092, 10.142, 5.32], [4.138, 3.494, 8.58], [5.385, 4.217, 12.147], [0.254, 7.897, 22.657], [0.302, 9.648, 24.612], [9.806, 8.93, 16.985], [1.668, 9.647, 23.137], [1.426, 2.571, 21.048], [6.168, 1.909, 15.616], [6.917, 2.64, 23.155], [10.213, 8.146, 20.622], [5.506, 0.895, 22.667], [10.139, 2.936, 17.832], [6.475, 7.67, 18.739], [9.509, 4.391, 24.247], [8.153, 6.612, 16.532], [8.361, 9.644, 24.677], [2.548, 4.059, 20.145], [4.404, 6.726, 20.132], [8.028, 4.39, 22.868], [0.087, 6.628, 14.724], [6.917, 6.141, 23.155], [3.104, 9.645, 24.671], [8.363, 6.144, 24.677], [1.668, 2.646, 23.134], [2.135, 3.956, 14.177], [5.877, 7.986, 20.59], [10.146, 1.173, 16.442], [6.355, 4.58, 18.794], [6.92, 9.642, 23.15], [0.734, 0.305, 18.556], [2.597, 6.148, 15.804], [5.547, 2.64, 24.627], [5.502, 4.39, 22.669], [1.667, 6.147, 23.136], [2.783, 7.897, 22.853], [9.541, 4.731, 18.51], [8.032, 7.892, 22.863], [9.507, 7.893, 24.247], [2.724, 7.879, 19.926], [4.185, 9.474, 20.338], [5.503, 7.886, 22.668], [8.362, 2.64, 24.68], [9.509, 0.893, 24.246], [5.548, 6.138, 24.628], [1.985, 6.235, 13.873], [0.252, 4.395, 22.655], [5.005, 6.211, 18.166], [5.974, 1.422, 19.041], [0.855, 7.732, 19.031], [0.304, 2.646, 24.612], [0.55, 0.843, 20.438], [5.326, 4.609, 16.483], [4.25, 4.394, 24.249], [5.547, 9.642, 24.618], [4.871, 0.932, 20.645], [1.52, 9.495, 20.979], [2.786, 0.894, 22.851], [7.099, 2.491, 21.041], [4.25, 7.893, 24.249], [1.967, 6.066, 20.881], [4.159, 2.105, 16.946], [7.893, 0.814, 20.017], [2.782, 4.399, 22.853], [0.303, 6.144, 24.613], [6.106, 2.928, 17.6], [0.256, 0.9, 22.655], [4.252, 0.893, 24.247], [0.416, 4.19, 16.415], [9.494, 2.109, 19.72], [8.034, 0.892, 22.86], [6.577, 5.766, 15.392], [3.105, 2.645, 24.664], [3.105, 6.147, 24.668], [3.772, 9.961, 12.512], [5.575, 9.139, 13.79], [3.813, 0.56, 14.709], [9.415, 10.01, 20.61], [2.692, 8.152, 13.841], [6.698, 9.888, 20.993], [7.898, 4.471, 14.566], [8.974, 6.01, 13.013], [5.233, 10.116, 16.649], [1.544, 3.197, 18.549], [8.072, 2.841, 17.128], [6.797, 6.241, 21.125], [7.953, 10.468, 18.271], [10.306, 6.487, 16.98], [8.123, 4.629, 20.284], [9.116, 6.652, 20.294], [2.689, 3.903, 16.477], [7.243, 2.169, 12.434], [7.835, 7.767, 13.962], [1.796, 0.241, 11.896], [8.402, 2.095, 14.87], [7.382, 8.924, 16.937], [3.537, 8.617, 15.908], [3.438, 7.694, 18.047]]}, "structure_after_r2SCAN": {"cell_angstrom": [10.5, 10.5, 30.0], "elements": "O Si Si O O Si Si O O Si O O O O O O Si Si O O O O O Si O O O O O Si O O Si Si Si O O O O O Si O Si O O Si O Si O O O O O O Si Si Si O Si O Si O O O O O Si Si Si O O O O O O O Hf O O Hf Hf O Hf O Hf O O Hf O O O Hf O O Hf O Hf O O Hf O O O O Hf O O O Hf Hf O O O Hf O Hf O Hf O O O Hf O Hf O Hf O O O Hf O O Hf O O Hf O Hf O O O Hf O O Th O O O O O O Th O O O O O Th Th O Th O O O Th Th Th O", "tags": "011101101001001000001100111100000101100011010011010001100011010011011000122121121211212112122221111211222212211222212111211221121211122122112122111111111111111111111111", "positions_angstrom": [[3.617, 1.126, 7.453], [0.933, 3.893, 12.942], [7.024, 0.793, 11.502], [7.655, 10.029, 12.314], [2.63, 7.328, 5.627], [4.841, 5.873, 12.315], [1.4, 1.581, 10.911], [6.095, 4.151, 5.864], [3.262, 6.044, 12.247], [1.507, 3.139, 6.249], [9.418, 0.23, 6.08], [1.252, 7.94, 9.766], [2.141, 4.634, 6.01], [0.182, 6.115, 6.072], [6.249, 2.979, 10.198], [10.441, 2.784, 5.917], [6.279, 2.517, 6.054], [1.749, 6.162, 6.403], [7.219, 9.412, 6.932], [8.988, 1.961, 8.003], [1.655, 10.092, 16.288], [7.961, 0.929, 10.201], [2.459, 2.173, 5.353], [8.832, 9.543, 7.033], [5.332, 6.336, 13.774], [3.844, 8.806, 10.53], [7.684, 10.409, 14.832], [5.478, 7.647, 16.326], [9.32, 8.074, 6.637], [2.61, 7.685, 8.722], [4.846, 8.746, 6.394], [6.202, 2.205, 7.653], [6.778, 5.261, 6.854], [0.278, 10.642, 16.932], [9.443, 6.507, 7.008], [0.062, 1.306, 10.038], [5.467, 0.585, 11.319], [1.699, 2.822, 7.844], [9.465, 6.393, 8.64], [7.808, 2.2, 5.602], [4.798, 1.354, 15.744], [5.59, 6.815, 11.165], [3.26, 8.761, 6.17], [9.492, 7.414, 11.084], [5.09, 1.649, 5.337], [9.194, 1.832, 6.379], [2.708, 1.629, 9.913], [7.078, 9.37, 13.69], [9.324, 9.931, 8.532], [0.624, 5.428, 12.401], [3.969, 6.852, 9.036], [2.619, 8.9, 7.648], [6.53, 4.688, 8.354], [10.04, 3.34, 13.574], [6.717, 3.635, 11.6], [3.077, 2.262, 8.48], [6.088, 8.315, 7.3], [6.265, 6.781, 6.809], [10.292, 7.27, 9.767], [7.937, 4.656, 11.584], [3.602, 1.123, 5.822], [1.36, 3.019, 11.66], [8.343, 5.433, 6.51], [1.749, 6.509, 8.01], [3.867, 3.044, 20.366], [3.423, 5.264, 18.373], [5.746, 3.326, 8.731], [9.23, 0.925, 9.235], [4.928, 7.739, 10.012], [5.972, 8.356, 8.932], [3.092, 10.142, 5.32], [4.138, 3.494, 8.58], [5.37, 4.326, 12.174], [0.192, 8.35, 22.558], [0.24, 10.101, 24.512], [9.758, 9.333, 16.908], [1.606, 10.099, 23.038], [1.37, 3.019, 20.956], [6.177, 2.233, 15.504], [6.855, 3.092, 23.056], [10.199, 8.571, 20.497], [5.444, 1.347, 22.568], [10.114, 3.302, 17.738], [6.426, 8.083, 18.661], [9.447, 4.843, 24.148], [8.141, 7.006, 16.513], [8.299, 10.097, 24.578], [2.506, 4.481, 20.046], [4.361, 7.154, 20.057], [7.966, 4.842, 22.769], [0.038, 6.875, 14.562], [6.855, 6.593, 23.056], [3.042, 10.097, 24.572], [8.301, 6.597, 24.578], [1.606, 3.098, 23.035], [2.07, 4.23, 14.081], [5.822, 8.434, 20.494], [10.107, 1.53, 16.238], [6.344, 4.968, 18.721], [6.858, 10.094, 23.051], [0.647, 0.819, 18.402], [2.542, 6.499, 15.692], [5.485, 3.093, 24.528], [5.44, 4.842, 22.57], [1.605, 6.599, 23.037], [2.721, 8.35, 22.754], [9.543, 5.104, 18.434], [7.97, 8.344, 22.764], [9.445, 8.345, 24.148], [2.702, 8.323, 19.8], [4.164, 9.923, 20.21], [5.441, 8.338, 22.569], [8.3, 3.092, 24.581], [9.447, 1.346, 24.146], [5.486, 6.591, 24.528], [1.956, 6.546, 13.741], [0.19, 4.848, 22.556], [4.988, 6.595, 18.09], [5.953, 1.867, 18.906], [0.849, 8.184, 18.901], [0.242, 3.098, 24.513], [0.515, 1.283, 20.329], [5.306, 5.019, 16.43], [4.188, 4.846, 24.15], [5.484, 10.095, 24.519], [4.871, 1.393, 20.524], [1.488, 9.955, 20.862], [2.724, 1.347, 22.752], [7.002, 2.901, 20.939], [4.188, 8.346, 24.15], [1.88, 6.546, 20.791], [4.139, 2.484, 16.78], [7.866, 1.246, 19.9], [2.719, 4.851, 22.754], [0.241, 6.597, 24.514], [6.102, 3.338, 17.461], [0.194, 1.352, 22.556], [4.19, 1.345, 24.148], [0.376, 4.538, 16.322], [9.449, 2.558, 19.663], [7.972, 1.345, 22.761], [6.553, 6.209, 15.272], [3.043, 3.098, 24.564], [3.043, 6.6, 24.569], [3.733, 10.164, 12.385], [5.462, 9.327, 13.746], [3.842, 0.894, 14.541], [9.393, 10.437, 20.494], [2.663, 8.434, 13.713], [6.664, 10.336, 20.888], [7.797, 4.792, 14.529], [8.989, 6.091, 12.937], [5.173, 10.478, 16.554], [1.531, 3.601, 18.449], [8.064, 3.233, 17.02], [6.776, 6.687, 21.03], [7.948, 10.955, 18.139], [10.266, 6.847, 16.901], [8.081, 5.083, 20.178], [9.042, 7.163, 20.041], [2.67, 4.286, 16.382], [7.211, 2.23, 12.416], [7.62, 7.838, 13.964], [1.688, 0.436, 11.972], [8.381, 2.42, 14.784], [7.343, 9.317, 16.899], [3.51, 8.946, 15.803], [3.414, 8.071, 17.934]]}, "run_times": ["melt and quench of 2 cells with the learned potential PET-MAD, 64 runs (168 atoms): 2,776 to 5,001 s each on 4 vCPUs (AMD EPYC, Intel Xeon).", "r²SCAN relaxation, 127 runs (168 atoms): 162 to 802 s each on 16 vCPUs (AMD EPYC, Intel Xeon).", "HSE06 single point, 4 runs (168 atoms): 509 to 933 s each on 16 vCPUs (AMD EPYC, Intel Xeon)."]}